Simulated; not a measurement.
{"step": "CCHCHCHCHC* → 2 CHCHC*", "face": "C54-TiSi₂(131)", "about": "Part of a network of reactions for the thermal atomic layer deposition of TiSi2 on itself. The slab was cut from the crystal at rev-vdW-DF2's lattice (a = 4.805, b = 8.267, c = 8.541 Å), and is 7.5 Å thick, with its lowest 50% of atoms held and Si and Ti outermost. In rev-vdW-DF2 its surface energy is 10% above that of the lowest face that was tried, (111), at chemical potentials midway between those of the film's equilibria with its two neighbouring solids. In rev-vdW-DF2's tests of this slab with Cl, CO and an adatom, a finer k-mesh than the energies' moved an energy of adsorption by up to 0.01 eV (0.8%), a wider cell (where the site was the same) by 0.008 eV (0.5%), and more held layers by 0.01 eV (0.7%), where the percentages are of those energies' mean size. By rev-vdW-DF2's static energies this ending would take up more Si even at the film's Si-poor limit, so a lone fragment here binds to a face that would probably be partly covered. The film is taken to be this form of the crystal, though it may grow in another, or be amorphous.", "method": "Plane-wave PAW DFT in our DFT code. rev-vdW-DF2 made the structures and vibrations, from starts that learned potentials proposed, and r²SCAN+rVV10, optB88-vdW and RPBE are single points on those structures. optB88-vdW is close kin to rev-vdW-DF2, so their agreement shows little, and RPBE has no dispersion, so it binds large fragments too weakly. A star marks what is adsorbed. Each fragment is alone in its cell on a clean face, where a film that grows is crowded and rough. Energies are electronic, with no zero-point energy unless they say so. The slab is Ti24Si48, with its lowest 36 atoms held, in a cell of 1.11 nm² by 25 Å, with a dipole correction. Its k-mesh is 2×2 shifted for structures and 3×3 shifted for energies, which are extrapolated from a Gaussian smearing of 0.2 eV. Each energy had a search for lower electronic states. rev-vdW-DF2's also tested for a magnet, and the other methods have spin only where it found one. Wavenumbers are with the slab held still, so by the reduced mass the stretch of a bond to one of its atoms is too low, by up to about half where that atom is much the lighter. Reactants and products are each at their lowest found, and apart, from runs that aren't among those timed here. Atoms count as bonded within 1.22 times the sum of their covalent radii plus 0.1 Å, and hollows of different stacking aren't told apart.", "search": "The learned potential PET-MAD began 18 scans and 40 guesses with the bonds half made, and refined the lowest, which it also tried at 24 other places. Another learned potential climbed from 32 copies of the lowest tops. DFT tried 3 of the lowest paths, and a lower one may exist. Moves between sites and conformers are taken to be faster than the step. One calculator jumped between all these structures, which is the likely cause of any warning on its trajectory's energy.", "known_errors": ["Against 15 barriers of small molecules on Ru, Rh, Ir and NiAl, derived from measurements (three are those of functionals that match molecular beams, one of them RPBE), the mean absolute error was 0.41 eV (46% of the mean size) in rev-vdW-DF2, 0.50 (55%) in r²SCAN+rVV10, 0.35 (39%) in optB88-vdW and 0.16 (18%) in RPBE. On average rev-vdW-DF2 put the 7 from the gas 0.56 eV (77%) too low, the 5 splittings on the surface 0.29 eV (31%) too low and the 3 recombinations 0.28 eV (22%) too high. In rev-vdW-DF2, 29 differences between them of over 0.2 eV (0.87 on average) were 58% off, and 86% had the right sign. So rev-vdW-DF2 missed our pass mark (0.2 eV and 25%, with differences under 50% off and 85% right in sign). RPBE met it. Trends between faces are barely tested. No measured case had a halogen, a precursor or a large ligand, or was on Mo or a silicide.", "A random 162 steps were searched again on PET-MAD alone, about three times as hard and from another seed. In rev-vdW-DF2 its top was over 0.1 eV lower (about 14% of a typical barrier) in 24, and that much higher in 11. Only 10 of the lower ones were converged saddles that lead to the products, and those were at most 0.5 eV lower.", "As a test of the program alone, VASP made r²SCAN+rVV10 single points on the same structures for 1099 steps of smaller fragments without spin. Its barriers differed from our DFT code's by a mean 0.004 eV (0.6% of their mean size), and by at most 0.03."], "outcome": "The top is a saddle that was converged on DFT's forces, with a negative curvature along its mode. DFT relaxations from its two sides gave the structures before and after it. Those could stop at 0.05 eV/Å, so either may be a shelf and no true minimum.", "top_above_the_reactants_eV": {"rev-vdW-DF2": 1.14, "r²SCAN+rVV10": 1.18, "optB88-vdW": 1.16, "RPBE": 1.14, "range": "0.04 eV, 3% of their mean size (0.04 eV without RPBE)"}, "reaction_energy_eV": {"rev-vdW-DF2": -0.2, "r²SCAN+rVV10": -0.32, "optB88-vdW": -0.23, "RPBE": -0.24, "range": "0.12 eV, 48% of their mean size (0.12 eV without RPBE)", "signs": "agree"}, "rates": {"about": "By transition-state theory, at kT/h over the highest in free energy of the top and the two sides, with no tunnelling, diffusion or count of equivalent paths. Where two fragments meet, a constant is per site, and is to be multiplied by both coverages. The adsorbate's atoms vibrate harmonically on a rigid slab, with imaginary modes and those under 50 cm⁻¹ raised to that, which understates the entropy of what is loosely bound.", "°C": [200, 300, 400], "forward": {"rev-vdW-DF2_zero_point_change_to_the_top_eV": -0.11, "rev-vdW-DF2_prefactor_over_the_top_at_300_°C_per_s": "1.1e+13", "log10_rate_constant_per_s": {"rev-vdW-DF2": [2.0, 4.0, 5.4], "r²SCAN+rVV10": [1.5, 3.6, 5.1], "optB88-vdW": [1.8, 3.8, 5.2], "RPBE": [2.0, 4.0, 5.4], "range": [0.5, 0.4, 0.3], "range_without_RPBE": [0.5, 0.4, 0.3]}}, "backward": {"rev-vdW-DF2_zero_point_change_to_the_top_eV": -0.01, "rev-vdW-DF2_prefactor_over_the_top_at_300_°C_per_s": "8.4e+12", "log10_rate_constant_per_s": {"rev-vdW-DF2": [-1.3, 1.2, 3.0], "r²SCAN+rVV10": [-3.0, -0.2, 1.8], "optB88-vdW": [-1.8, 0.8, 2.6], "RPBE": [-1.6, 0.9, 2.7], "range": [1.7, 1.4, 1.2], "range_without_RPBE": [1.7, 1.4, 1.2]}}}, "in_rev-vdW-DF2": {"apart": {"CCHCHCHCHC*": "C to 1 Si and 2 Ti; C to 1 Ti (×3); C to 1 Si and 1 Ti; C to 2 Si and 1 Ti", "CHCHC*": "C to 2 Si and 1 Ti; C to 1 Ti; C to 1 Si and 1 Ti"}, "along_the_path": {"before": {"eV_against_the_top_on_the_structures_mesh": -0.54, "parting_C4–C6_Å": 1.49, "bonded": "C to 1 Si and 2 Ti; C to 1 Ti; C to 1 Si; C to 2 Si and 1 Ti"}, "top": {"eV_against_the_top_on_the_structures_mesh": 0.0, "parting_C4–C6_Å": 2.02, "bonded": "C to 1 Si and 2 Ti; C to 1 Ti (×2); C to 1 Si and 1 Ti (×2); C to 2 Si and 2 Ti"}, "after": {"eV_against_the_top_on_the_structures_mesh": -0.58, "parting_C4–C6_Å": 3.0, "bonded": "C to 1 Si and 2 Ti; C to 1 Ti (×2); C to 1 Si and 1 Ti (×2); C to 3 Si and 2 Ti"}}, "at_the_top": {"bonds_to_the_slab_Å": {"C1–Si(s)": [1.85], "C1–Ti(s)": [2.11, 2.14], "C2–Ti(s)": [2.33], "C4–Si(s)": [1.93], "C4–Ti(s)": [2.48], "C6–Si(s)": [2.08], "C6–Ti(s)": [2.28], "C8–Ti(s)": [2.46], "C10–Si(s)": [1.97, 1.99], "C10–Ti(s)": [2.48, 2.55]}, "own_bonds_Å": {"C1–C2": 1.41, "C2–C4": 1.42, "C6–C8": 1.43, "C8–C10": 1.43}, "bader_charge_e": -4.0, "bader_charges_e": {"C1": -1.32, "C2": -0.08, "C4": -0.67, "C6": -0.56, "C8": -0.1, "C10": -1.43}, "work_function_eV": {"clean": 4.38, "with_it": 4.05}, "d_band_centre_of_the_bonded_atoms_when_clean_eV": 1.04, "largest_move_of_a_slab_atom_Å": 0.39, "wavenumbers_cm-1": "332i 162 210 274 288 338 385 393 433 467 477 485 654 690 779 797 868 918 1039 1078 1148 1182 1215 1227 1316 1355 2956 2973 2992 3036", "structure_Å": "C1 0.00 0.00 1.02; C2 -0.17 -1.18 1.78; H3 0.60 -1.48 2.50; C4 -1.24 -2.11 1.61; H5 -1.17 -2.98 2.27; C6 -3.17 -1.54 1.79; H7 -3.39 -2.11 2.70; C8 -3.53 -0.16 1.78; H9 -3.98 0.28 2.68; C10 -3.37 0.62 0.59; Ti(s) -0.16 -1.46 -0.53; Ti(s) -1.12 1.42 -0.07; Si(s) 1.50 0.55 0.08; Si(s) -2.43 -2.61 0.17; Ti(s) -4.66 -1.51 0.06; Si(s) -2.60 -0.41 -0.90; Si(s) -3.72 2.48 -0.03"}}, "run_times": ["a search for a fragment's poses with the learned potential PET-MAD (82 atoms): 680 s on 16 vCPUs (AMD EPYC).", "a search for a step's saddles with the learned potential PET-MAD (82 atoms): 1,540 s on 16 vCPUs (AMD EPYC).", "rev-vdW-DF2 search for a saddle and its ends in our DFT code, with the learned potential PET-MAD choosing the steps, 2 runs (82 atoms): 501 to 553 s each on 16 vCPUs (Intel Xeon).", "rev-vdW-DF2 relaxation of a slab in our DFT code (72 atoms): 31 s on 16 vCPUs (AMD EPYC).", "rev-vdW-DF2 single point on a slab in our DFT code, with a search for lower electronic states, 3 runs (72 to 82 atoms): 14 to 415 s each on 16 vCPUs (AMD EPYC, Intel Xeon).", "r²SCAN+rVV10 single point on a slab in our DFT code, with a search for lower electronic states, 2 runs (72 to 82 atoms): 104 to 305 s each on 16 vCPUs (AMD EPYC, Intel Xeon).", "optB88-vdW single point on a slab in our DFT code, with a search for lower electronic states, 2 runs (72 to 82 atoms): 31 to 32 s each on 16 vCPUs (AMD EPYC).", "RPBE single point on a slab in our DFT code, with a search for lower electronic states, 2 runs (72 to 82 atoms): 40 to 57 s each on 16 vCPUs (AMD EPYC, Intel Xeon).", "searches for saddles and their ends with a learned potential, and not DFT (82 atoms): 18 s on one shared H100.", "rev-vdW-DF2 force constants of an adsorbate by finite differences in our DFT code, 2 runs (82 atoms): 434 to 665 s each on 16 vCPUs (AMD EPYC, Intel Xeon)."]}